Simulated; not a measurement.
{"formula": "Pb2ZrTiO6", "space_group": "R3m", "property": "a dopant's or impurity's charge states, levels and formation energy", "of": {"defect": "Ga on Zr's site"}, "series": ["Guests on Zr's site in Pb2ZrTiO6 (R3m)", "Ga on Zr's site in different crystals"], "results": {"r²SCAN": {"method": {"name": "r²SCAN supercell at one k-point, searched from several starting structures in PBEsol, corrected for its size, and set against HSE06's band edges, with the energies of the states that are stable or nearly so from a larger supercell of 130 atoms", "program": "VASP 6.6.1 for the supercells and the alignment of the band edges, and our DFT code for the host's permittivities, gap in HSE06 and competing phases, with our own scripts for the search, the relaxations and the size correction", "known_error": "As it's run here, 23 levels of single acceptors were 0.20 eV from measured ones on average, or 48% of their mean depth, and mostly too deep. It gave no value for 1 more, which may be the harder ones. The tests of the method as it's run here weren't blind: the calculation, and our rules for which values count, were refined after results on those cases had been seen, though nothing was fitted to them. With earlier builds and no larger supercell, a blind test missed our pass mark on 15 acceptors, whose depths were 0.20 eV from measured ones on average (75% of the mean depth), and mostly too large. Formation energies were checked only for 8 interstitial 3d metals in Si, and were 0.43 eV (16%) from measured ones on average, and mostly too low.", "formation_energies": "They are VASP's, all lowered by 0.07 eV, which is our DFT code's difference from it on single points at a charge of −1, each with its own elements. That is because VASP's PAW files here are lighter."}, "values": {"host_band_gap_in_HSE06_eV": 3.88, "stable_charges": [1, -1], "transition_levels": [{"charges": "+1/-1", "above_valence_band_eV": 0.3, "below_conduction_band_eV": 3.58}], "formation_energy_with_fermi_level_at_valence_band_top_eV": {"+1": 1.1, "-1": 1.7}, "formation_energy_with_fermi_level_in_mid_gap_eV": -0.24, "growth_for_these_energies": {"favours_the_defect": "most", "chemical_potentials_from_elements_at_0_K_eV": {"Ga": -3.57, "Zr": -9.04}, "in_equilibrium_with": ["the phases into which the crystal would decompose, in its place", "O₂ gas at 1000 K and 1 bar", "solid Ga₂O₃ from the Materials Project", "solid ZrO₂ from the Materials Project"]}}, "bader_charges": {"method": "Bader's partition of r²SCAN's density in our DFT code, on VASP's structures and spins, in units of e. They are usually much smaller than formal charges.", "by_the_cell's_charge": {"+1": {"guest": 1.98, "atom_that_it_replaces": 2.64, "nearest_neighbours": [{"element": "O", "count": 5, "mean_charge": -1.27, "in_the_perfect_crystal": -1.3}]}, "−1": {"guest": 1.99, "atom_that_it_replaces": 2.64, "nearest_neighbours": [{"element": "O", "count": 6, "mean_charge": -1.3, "in_the_perfect_crystal": -1.3}]}}}, "second_code": {"method": "Our DFT code repeated the stable states in r²SCAN as single points on VASP's structures and spins, with its own PAW files and its own energies of the elements. It then searched each for a lower electronic state, with the spin free and the atoms held. The structures, the band edges, any change in a larger supercell and any hydrogen-like estimate are taken from the first calculation, so those aren't checked.", "levels_above_valence_band": {"(+1/−1)": {"VASP_eV": 0.3, "dft_eV": 0.34, "difference_as_percent_of_the_gap": 1.0}}, "formation_energy_from_the_elements_in_mid_gap": {"VASP_eV": 5.3, "dft_eV": 5.23, "difference_as_percent": -1.2}, "search_by_charge": {"+1": "It found no state more than 0.05 eV lower.", "−1": "It found no state more than 0.05 eV lower."}}}, "HSE06": {"method": {"name": "HSE06 supercell at one k-point, with the atoms relaxed from where r²SCAN left them after a search in PBEsol, and corrected for its size, with r²SCAN's changes of energy in a larger supercell of 130 atoms", "program": "Our DFT code, after the semilocal runs in VASP 6.6.1, with our own scripts for the search, the relaxations and the size correction", "known_error": "As it's run here, 22 levels of single acceptors were 0.12 eV from measured ones on average, or 29% of their mean depth. It gave no value for 2 more, which may be the harder ones. The tests of the method as it's run here weren't blind: the calculation, and our rules for which values count, were refined after results on those cases had been seen, though nothing was fitted to them."}, "values": {"host_band_gap_eV": 3.92, "stable_charges": [1, -1], "transition_levels": [{"charges": "+1/-1", "above_valence_band_eV": 0.32, "below_conduction_band_eV": 3.6}]}}, "DD-RSH-CAM": {"method": {"name": "DD-RSH-CAM supercell at one k-point, with the atoms relaxed from where r²SCAN left them after a search in PBEsol, and corrected for its size, with r²SCAN's changes of energy in a larger supercell of 130 atoms", "program": "Our DFT code, after the semilocal runs in VASP 6.6.1, with our own scripts for the search, the relaxations and the size correction", "known_error": "As it's run here, 20 levels of single acceptors were 0.53 eV from measured ones on average, or 122% of their mean depth, and mostly too deep. We count that as a miss. It gave no value for 4 more, which may be the harder ones. The tests of the method as it's run here weren't blind: the calculation, and our rules for which values count, were refined after results on those cases had been seen, though nothing was fitted to them."}, "values": {"host_band_gap_eV": 4.42, "stable_charges": [1, -1], "transition_levels": [{"charges": "+1/-1", "above_valence_band_eV": 0.63, "below_conduction_band_eV": 3.79}]}}}, "formation_energy_from_the_elements_in_mid_gap": {"about": "The guest comes from its element at 0 K, and any atom that it replaces returns to its own, so no compound limits their chemical potentials. The Fermi level is in the middle of HSE06's gap, and each method has its own lowest charge there. The elements have r²SCAN's structures and magnetic orders in each method, but for weak moments and moves worth under 0.05 eV, and any change that r²SCAN found in a larger supercell is added in each. Unless it's noted otherwise, the r²SCAN and rev-vdW-DF2 values are VASP's, shifted by our DFT code's difference from it on single points in r²SCAN. The HSE06 value comes from the same code and supercells as its levels, with no dispersion forces. The rev-vdW-DF2 value comes from single points in VASP on r²SCAN's structures and spins, at each charge within 0.5 eV of the lowest in r²SCAN. HSE06's and rev-vdW-DF2's formation energies haven't been checked against measurements. HSE06's value rests on elemental Zr, and a hybrid is poorly suited to a metal with partly filled d bands.", "r²SCAN": {"program": "VASP, shifted towards our DFT code", "charge": -1, "energy_eV": 5.23}, "HSE06": {"program": "our DFT code", "charge": -1, "energy_eV": 5.34, "by_charge_with_fermi_level_at_valence_band_top_eV": {"+1": 6.66, "−1": 7.3}}, "rev-vdW-DF2": {"program": "VASP, shifted towards our DFT code", "charge": -1, "energy_eV": 4.98}, "agreement": {"on_the_sign": "they agree", "spread_eV": 0.36, "spread_as_percent_of_the_mean_size": 7}}, "explaining_quantities": {"about": "These are for the first supercell, and the charges that came out stable, except those whose energy is only an estimate. Each functional relaxes from the last one's structure, and stops once it's predicted to gain under 8 meV more (16 in r²SCAN, after its first step), so distances may be a few hundredths of an Å off its own minimum, or still the last one's. One k-point can split bonds that should be equal, by as much as 6% for a soft centre in a narrow gap, and so a splitting of that size doesn't show a real distortion. A guest's move off its site may be false too. Orbitals are Kohn–Sham ones at the supercell's one k-point, which misses the band edges, and count from that functional's own valence-band top with no correction for the cell's charge, so they aren't transition levels. The nearest atoms needn't all be bonded.", "host_band_edges_on_r²SCAN's_structure_with_the_mean_potentials_aligned": {"r²SCAN": {"valence_band_top_eV": 0.0, "conduction_band_bottom_eV": 2.99}, "HSE06": {"valence_band_top_eV": -0.43, "conduction_band_bottom_eV": 3.45}}, "host_static_permittivity_in_r²SCAN_principal_values": [30.0, 177.4, 177.4], "r²SCAN": {"moments_and_shares": "within VASP's atomic spheres", "nearest_atoms_of_the_replaced_atom_Å": {"O": [2.02, 2.02, 2.02, 2.19, 2.19, 2.2]}, "by_charge": {"+1": {"nearest_atoms_Å": {"O": [1.87, 1.96, 1.98, 1.98, 2.0, 2.58]}, "guest_off_its_site_Å": 0.31, "largest_move_of_a_host_atom_Å": 0.91, "the_cell's_moment_μB": 0, "highest_filled_orbital": {"eV": -0.19, "percent_on_the_guest": 0}, "lowest_empty_orbital": {"eV": 0.91, "percent_on_the_guest": 0}}, "-1": {"nearest_atoms_Å": {"O": [1.93, 1.96, 1.98, 2.06, 2.09, 2.13]}, "guest_off_its_site_Å": 0.09, "largest_move_of_a_host_atom_Å": 0.37, "the_cell's_moment_μB": 0, "highest_filled_orbital": {"eV": -0.17, "percent_on_the_guest": 0}, "lowest_empty_orbital": {"eV": 3.13, "percent_on_the_guest": 0}}}}, "HSE06": {"moments_and_shares": "Hirshfeld's and Voronoi's, in our DFT code", "nearest_atoms_of_the_replaced_atom_Å": {"O": [2.01, 2.01, 2.01, 2.21, 2.21, 2.22]}, "by_charge": {"+1": {"nearest_atoms_Å": {"O": [1.96, 1.96, 1.98, 2.02, 2.7]}, "guest_off_its_site_Å": 0.38, "largest_move_of_a_host_atom_Å": 0.99, "the_cell's_moment_μB": 0, "highest_filled_orbital": {"eV": -0.21, "percent_on_the_guest": 0}, "lowest_empty_orbital": {"eV": 1.94, "percent_on_the_guest": 0}}, "-1": {"nearest_atoms_Å": {"O": [1.92, 1.94, 1.96, 2.09, 2.14, 2.18]}, "guest_off_its_site_Å": 0.1, "largest_move_of_a_host_atom_Å": 0.38, "the_cell's_moment_μB": 0, "highest_filled_orbital": {"eV": -0.17, "percent_on_the_guest": 0}, "lowest_empty_orbital": {"eV": 4.14, "percent_on_the_guest": 0}}}}, "DD-RSH-CAM": {"moments_and_shares": "Hirshfeld's and Voronoi's, in our DFT code", "nearest_atoms_of_the_replaced_atom_Å": {"O": [2.0, 2.0, 2.01, 2.22, 2.22, 2.23]}, "by_charge": {"+1": {"nearest_atoms_Å": {"O": [1.84, 1.95, 1.95, 1.99, 2.02, 2.76]}, "guest_off_its_site_Å": 0.42, "largest_move_of_a_host_atom_Å": 1.04, "the_cell's_moment_μB": 0, "highest_filled_orbital": {"eV": -0.2, "percent_on_the_guest": 0}, "lowest_empty_orbital": {"eV": 2.58, "percent_on_the_guest": 0}}, "-1": {"nearest_atoms_Å": {"O": [1.9, 1.93, 1.94, 2.09, 2.15, 2.21]}, "guest_off_its_site_Å": 0.09, "largest_move_of_a_host_atom_Å": 0.39, "the_cell's_moment_μB": 0, "highest_filled_orbital": {"eV": -0.15, "percent_on_the_guest": 0}, "lowest_empty_orbital": {"eV": 4.8, "percent_on_the_guest": 0}}}}}, "structure": {"host": {"relaxed_in": "r²SCAN", "relaxed_by": "our DFT code", "cell": {"a": 5.734, "c": 14.243}, "sites": [["Pb", "3a", 0, 0, 0], ["Pb", "3a", 0, 0, 0.4975], ["Zr", "3a", 0, 0, 0.7297], ["Ti", "3a", 0, 0, 0.2297], ["O", "9b", 0.1667, 0.8333, 0.2936], ["O", "9b", 0.1768, 0.8232, 0.7988]], "starting_structure": "a calculated one from the Materials Project"}, "defect_in_r²SCAN": {"supercell_vectors_Å": [[5.734, -6.621, -4.748], [-2.867, 8.276, -4.748], [5.734, 6.621, 4.748]], "the_16_nearest_atoms_from_the_guest_by_charge_Å": {"+1": [["O", -1.33, -0.86, 1.01], ["O", 0.1, 1.69, 1.0], ["O", 1.62, -0.58, 0.97], ["O", 0.4, -1.36, -1.38], ["O", -1.1, 0.96, -1.37], ["O", 2.01, 1.28, -0.98], ["Pb", 2.28, 1.5, 1.32], ["Pb", -2.71, -1.47, -0.91], ["Pb", 0.26, 3.16, -0.94], ["Pb", 2.86, -1.39, -0.96], ["Pb", 0.23, -0.01, -3.33], ["Pb", 0.35, -3.11, 1.46], ["Pb", -2.65, 1.79, 1.46], ["Ti", -2.56, -1.48, 2.39], ["Pb", 0.25, 0.08, 3.88], ["Ti", -2.55, 1.78, -2.33]], "-1": [["O", -0.04, 1.65, 1.0], ["O", 1.43, -0.87, 1.02], ["O", -1.46, -0.83, 1.03], ["O", -0.06, -1.59, -1.31], ["O", 1.4, 0.84, -1.31], ["O", -1.47, 0.82, -1.3], ["Pb", -0.04, -0.11, -3.21], ["Pb", -2.75, -1.51, -0.85], ["Pb", -0.01, -2.92, 1.42], ["Pb", -0.03, 3.17, -0.81], ["Pb", 2.78, -1.58, -0.82], ["Pb", -2.57, 1.54, 1.42], ["Pb", 2.6, 1.56, 1.46], ["Pb", -0.01, 0.09, 3.91], ["Ti", 2.82, 1.64, -2.29], ["Ti", -2.85, 1.72, -2.28]]}}}, "notes": {"on all the methods": ["Charges from +1 to −1 were calculated, in a supercell of 60 atoms whose images lie 10.0 Å apart. There, at one mean-value k-point, away from Γ, VASP relaxed 45 defect structures with PBEsol, and then, with r²SCAN, the best at each charge that the defect held. A relaxation stops, often at its first step in the second functional, once it is predicted to gain under 4 meV more in the first or 8 meV in the second (16 after its first step), and that gain is counted. One that runs out of steps may have up to 50 meV left. The size correction (after Kumagai and Oba) uses a static permittivity of 30 to 177 by axis. Of the structures in PBEsol, 16 began from random distortions, at charges of +1 and −1, and one of these came to no usable end. Where PBEsol left other forms near the best there, the lowest few were relaxed in r²SCAN too. Next, two in PBEsol began from the best structure of a nearby charge. Last, at +1, twelve in PBEsol began with two of the host's O atoms joined. That stage found no clearly lower state that is counted. Since the first supercell's size can decide between close structures, three more of them, at a charge of +1, were relaxed in r²SCAN in a larger one too. No clearly lower state came of that.", "This Ga has no valence electron left to give once the defect's charge is −1, so at +1 the further holes are on the host's atoms.", "Only the nearest neighbours are listed, so longer bonds may be left out.", "Every value leaves out spin–orbit coupling, which in r²SCAN narrows the host's gap by 0.03 eV (1%).", "The host was relaxed with its symmetry kept. On a coarser k-mesh that both codes took, VASP's gap with the supercell's PAW files differs from our DFT code's in HSE06 by −0.056 eV (−1.4%), and in DD-RSH-CAM by +0.013 eV (+0.3%). The conduction-band bottom is set by our DFT code's gap, so depths below it from VASP's cells would change by as much against VASP's own.", "DD-RSH-CAM's share of exact exchange comes from the electronic permittivity in r²SCAN, and wasn't made self-consistent. Fitted to the screening in the random-phase approximation on r²SCAN's bands, its inverse range is 1.40 Å⁻¹.", "The search can still miss a lower structure. In 91 settled defects of a random sample, twelve further random starting structures at each charge that they held lowered the least energy at some Fermi level by over 0.1 eV in 11, in r²SCAN's first supercell. The median of those falls was 0.4 eV (17% of the gap), and the largest 1.9 eV. Counting unstable charges too, 27 of 424 states fell by over 0.1 eV. This record's values include no such further random structures.", "To scale any error here, 0.1 eV is 2.6% of this crystal's gap in HSE06. The tests and other runs of ours that the methods' notes cite mostly used earlier builds of the programs."], "on r²SCAN": ["Aligned by the mean electrostatic potential, HSE06's valence-band top lies 0.43 eV below r²SCAN's, and its conduction-band bottom 0.46 eV above r²SCAN's, whose gap is 2.99 eV with the supercell's settings. Unless it is said below, a deep level stays put while those edges move, so its depth changes by that edge's shift.", "With r²SCAN, VASP also relaxed the states that are stable or nearly so in a larger supercell, of 130 atoms whose images lie 12.8 Å apart, and corrected them likewise. That changed their energies by +0.24 eV at +1, −0.04 eV at 0, +0.03 eV at 0 with the hole trapped, +0.01 eV at 0 with the hole trapped in another way, −0.02 eV at 0 with the hole trapped in another way and −0.07 eV at −1. The results include those changes, while the structures are the first cell's. Any other charge takes the change of the nearest one that was repeated without a trapped carrier. Counting from the valence-band top, the first cell alone gave (+1/−1) at 0.45 eV. A still larger cell might move (+1/−1) by up to as much again, either way.", "The level (+1/−1) takes more than one electron at once (negative U), and there the charge 0 lies 0.16 eV higher with its hole self-trapped (and its self-interaction taken out).", "At a charge of −1, it has 6 O at 1.93 to 2.13 Å, where Zr had 6 O at 2.01 to 2.21 Å. At a charge of +1, it has 5 O at 1.87 to 2.00 Å, where Zr had 6 O at 2.01 to 2.21 Å (of which 1 O is now 2.58 Å away), and lies 0.3 Å off the site, and one Pb atom has moved 0.9 Å towards the defect's site.", "These energies put the crystal 31 meV per atom above its competing phases of other formulas, so it is taken as level with them, which narrows the chemical potentials' range or fixes them.", "These further numbers aren't settled. The distortion that traps the hole costs 0.80 eV, so that its light would peak at 2.94 eV.", "With the Fermi level at the valence-band top, the formation energy is 1.56 eV at a charge of 0. By these runs that charge is never stable.", "O₂ is taken as no richer than at 1000 K and 1 bar, and all else is at 0 K. With the Fermi level less than 2.18 eV below the conduction-band bottom its energy is below zero, so it would form until it had pushed the Fermi level back.", "In such a compound of Pb and Ti, HSE06's gap may be too wide as well as too narrow, and the levels' depths err with it. The edges' error also passes into the formation energies of charged states, and of those with a shallow or localised carrier.", "The chemical potentials rest on energies at 0 K in r²SCAN, by our DFT code, of the elements, the host and any competing phases, each relaxed within its symmetry and searched for lower magnetic states in small cells. Those phases were picked from lists of known and predicted crystals by earlier calculations and learned potentials' estimates, so one may have been missed. Unmeasured cells that seem to be only the host with a little of the guest weren't counted.", "Between the charges +1 and −1 this Ga's Bader charge changes by only 0.01 e, so the carriers that make that difference probably lie mostly on the host's atoms."], "on HSE06": ["Our DFT code then relaxed the perfect cell and four of the defect's structures in HSE06, on the same lattice. The perfect cell's atoms moved by up to 0.04 Å, which gained 0.07 eV, and the defect's structures were given the same moves beforehand. The valence-band top and the gap of 3.92 eV are HSE06's by our DFT code for the crystal's own cell, whose atoms were relaxed likewise, but on a k-mesh and with its symmetry kept. That widened the gap by 0.04 eV.", "At each structure's end our DFT code searched for a lower electronic state, with the net spin free. The atoms were held in that search, so it can miss a state that is lower only once they have moved. For the states that count it found none more than 0.03 eV lower.", "With r²SCAN, VASP also relaxed the states that are stable or nearly so in a larger supercell, of 130 atoms whose images lie 12.8 Å apart, and corrected them likewise. That changed their energies by +0.24 eV at +1, +0.01 eV at 0 and −0.07 eV at −1. HSE06 wasn't run in that cell, and its energies at those charges are given the same changes. A still larger cell might move a level by up to as much again, either way. Any other charge takes the change of the nearest one that was repeated without a trapped carrier. Where its own hole is spread and not trapped, that state takes the change of the one without it.", "As the Fermi level rises through the gap, the defect's charge goes from +1 to −1. (+1/−1) lies 0.32 eV above the valence-band top and 3.60 eV below the conduction-band bottom. It takes more than one electron at once (negative U), and there the charge 0 lies 0.15 eV higher.", "Counting from the valence-band top, the study from r²SCAN's energies, in HSE06's gap of 3.88 eV on r²SCAN's structure, has (+1/−1) at 0.30 eV.", "At a charge of −1, it has 6 O at 1.92 to 2.18 Å, where Zr had 6 O at 2.00 to 2.23 Å.", "The defect's own relaxation in HSE06 gained 0.12 eV at +1, 0.18 eV at 0 and 0.03 eV at −1.", "The following capture's numbers are only for information, and aren't settled, since one of its two states isn't counted as stable. At a charge of 0 the defect can capture an electron from the conduction-band bottom, which frees 3.75 eV. The atoms then move, by 9.0 amu^½ Å in mass-weighted distance, and give 0.85 eV to phonons, so the emission peaks at 2.91 eV. That relaxation includes its change of +0.09 eV from the first supercell to the larger one in r²SCAN. Of the first supercell's 0.76 eV, 0.26 eV is the correction for the cell's size, mostly for the ions' polarisation beyond it. The motion and its forces are only those within the cell. By the forces that set off that motion, the phonons' mean energy is 51 meV, and so the Huang–Rhys factor is 17. That makes the band 0.49 eV wide at half its height in the cold, and 0.56 eV at 300 K. The two states' parabolas cross 2.5 eV up, which is the classical barrier to capture without light. Any error in HSE06's gap passes into these energies. This capture is at the level (0/−1), 0.17 eV above the valence-band top and 3.75 eV below the conduction-band bottom. That isn't among the levels above, since the state at a charge of 0 misses being stable by 0.15 eV where it comes nearest. In that state, with one unpaired electron and 43% of the atoms' spin on one Pb and one O, it has 6 O at 1.89 to 2.41 Å, where Zr had 6 O at 2.00 to 2.23 Å, and lies 0.3 Å off the site, and one Pb atom has moved 0.8 Å towards the defect's site.", "In such a compound of Pb and Ti, HSE06's gap may be too wide as well as too narrow, and the levels' depths err with it."], "on DD-RSH-CAM": ["Our DFT code then relaxed the perfect cell and four of the defect's structures in DD-RSH-CAM, on the same lattice. The perfect cell's atoms moved by up to 0.06 Å, which gained 0.17 eV, and the defect's structures were given the same moves beforehand. The valence-band top and the gap of 4.42 eV are DD-RSH-CAM's by our DFT code for the crystal's own cell, whose atoms were relaxed likewise, but on a k-mesh and with its symmetry kept. That widened the gap by 0.05 eV. DD-RSH-CAM's share of exact exchange falls from 100% at short range to 16% at long range, which is the inverse of the crystal's electronic permittivity, and is half way between at 0.3 Å. Where a band edge is made of d levels whose shell isn't full, DD-RSH-CAM's gap can be far too wide: by 1 to 3 eV in the monoxides from MnO to NiO (Liu et al., 2020, J. Phys.: Condens. Matter 32, 015502). In our tests it is 0.7 eV too wide in TiO₂, whose shell is empty, and in LiCoO₂, whose cobalt has no moment, it is 6.5 eV where HSE06 gives 4.2.", "At each structure's end our DFT code searched for a lower electronic state, with the net spin free. The atoms were held in that search, so it can miss a state that is lower only once they have moved. For the states that count it found none more than 0.03 eV lower.", "With r²SCAN, VASP also relaxed the states that are stable or nearly so in a larger supercell, of 130 atoms whose images lie 12.8 Å apart, and corrected them likewise. That changed their energies by +0.24 eV at +1, +0.01 eV at 0 and −0.07 eV at −1. DD-RSH-CAM wasn't run in that cell, and its energies at those charges are given the same changes. A still larger cell might move a level by up to as much again, either way. Any other charge takes the change of the nearest one that was repeated without a trapped carrier. Where its own hole is spread and not trapped, that state takes the change of the one without it.", "As the Fermi level rises through the gap, the defect's charge goes from +1 to −1. (+1/−1) lies 0.63 eV above the valence-band top and 3.79 eV below the conduction-band bottom. It takes more than one electron at once (negative U), and there the charge 0 lies 0.11 eV higher.", "Counting from the valence-band top, the study from r²SCAN's energies, in HSE06's gap of 3.9 eV, has (+1/−1) at 0.30 eV. That puts (+1/−1) 3.58 eV below HSE06's conduction-band bottom.", "At a charge of −1, it has 6 O at 1.90 to 2.21 Å, where Zr had 6 O at 1.99 to 2.24 Å. At a charge of +1, it has 5 O at 1.84 to 2.02 Å, where Zr had 6 O at 1.99 to 2.24 Å (of which 1 O is now 2.76 Å away), and lies 0.4 Å off the site, and one Pb atom has moved 1.0 Å towards the defect's site.", "The defect's own relaxation in DD-RSH-CAM gained 0.27 eV at +1, 0.30 eV at 0 and 0.05 eV at −1.", "The following capture's numbers are only for information, and aren't settled, since one of its two states isn't counted as stable. At a charge of 0 the defect can capture an electron from the conduction-band bottom, which frees 3.90 eV. The atoms then move, by 8.9 amu^½ Å in mass-weighted distance, and give 0.96 eV to phonons, so the emission peaks at 2.93 eV. That relaxation includes its change of +0.09 eV from the first supercell to the larger one in r²SCAN. Of the first supercell's 0.87 eV, 0.26 eV is the correction for the cell's size, mostly for the ions' polarisation beyond it. The motion and its forces are only those within the cell. By the forces that set off that motion, the phonons' mean energy is 54 meV, and so the Huang–Rhys factor is 18. That makes the band 0.54 eV wide at half its height in the cold, and 0.61 eV at 300 K. The two states' parabolas cross 2.2 eV up, which is the classical barrier to capture without light. Any error in DD-RSH-CAM's gap passes into these energies. This capture is at the level (0/−1), 0.52 eV above the valence-band top and 3.90 eV below the conduction-band bottom. That isn't among the levels above, since the state at a charge of 0 misses being stable by 0.11 eV where it comes nearest. In that state, with one unpaired electron and 47% of the atoms' spin on one Pb and one O, it has 5 O at 1.88 to 2.04 Å, where Zr had 6 O at 1.99 to 2.24 Å (of which 1 O is now 2.47 Å away), and lies 0.3 Å off the site, and one Pb atom has moved 0.8 Å towards the defect's site."]}, "run_times": ["HSE06 single point, with a search for lower states, in our DFT code (60 atoms): 20 s on one H200.", "HSE06 relaxation, with a search for lower states, in our DFT code (60 atoms): 18 s on one H200.", "HSE06 band edges of the host in our DFT code (10 atoms): 26 s on 16 vCPUs (AMD EPYC).", "HSE06 relaxation of the host's own cell in our DFT code (10 atoms): 149 s on 8 vCPUs (Intel Xeon).", "HSE06 band edges of the host in our DFT code (10 atoms): 80 s on 8 vCPUs (Intel Xeon).", "HSE06 relaxation, with a search for lower states, in our DFT code, 5 runs (60 atoms): 366 to 3,230 s each on 8 vCPUs (AMD EPYC, Intel Xeon).", "DD-RSH-CAM single point, with a search for lower states, in our DFT code (60 atoms): 26 s on one H200.", "DD-RSH-CAM relaxation, with a search for lower states, in our DFT code (60 atoms): 20 s on one H100.", "DD-RSH-CAM band edges of the host in our DFT code (10 atoms): 46 s on 16 vCPUs (AMD EPYC).", "DD-RSH-CAM relaxation of the host's own cell in our DFT code (10 atoms): 126 s on 8 vCPUs (AMD EPYC).", "DD-RSH-CAM band edges of the host in our DFT code (10 atoms): 94 s on 8 vCPUs (AMD EPYC).", "DD-RSH-CAM relaxation, with a search for lower states, in our DFT code, 6 runs (60 atoms): 486 to 4,268 s each on 8 vCPUs (AMD EPYC, Intel Xeon).", "HSE06 single point, with a search for lower states, in our DFT code (60 atoms): 159 s on 8 vCPUs (Intel Xeon).", "DD-RSH-CAM single point, with a search for lower states, in our DFT code (60 atoms): 303 s on 8 vCPUs (Intel Xeon).", "HSE06 single point of a reference in our DFT code, 2 runs (2 to 4 atoms): 37 to 41 s each on 8 vCPUs (AMD EPYC).", "r²SCAN single point, with a search for lower states, in our DFT code, 3 runs (60 atoms): 34 to 114 s each on 8 vCPUs (AMD EPYC, Intel Xeon).", "r²SCAN single point of a reference in our DFT code, 2 runs (2 to 4 atoms): 4 to 8 s each on 8 vCPUs (AMD EPYC)."]}